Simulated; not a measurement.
{"formula": "GdCBr", "space_group": "C2/m", "property": "magnetic ground state among collinear orders", "method": {"name": "r²SCAN+rVV10", "program": "dft", "known_error": "On compounds whose moments are Gd's in our tests, it told rightly whether a magnet has a net moment or is an antiferromagnet in 74 of 88, and gave a net moment to 14 of the 68 antiferromagnets. Its competing phases and elements may have used one too. Put on one zero, their energies agreed within 0.13 meV per atom in nine of ten, but about one magnetic run in fifty ended in another state."}, "notes": ["The moments are spins alone, and a site's is that within a sphere whose radius is about 0.4 of its atom's shortest bond.", "Without a U, r²SCAN+rVV10 can turn an insulating oxide or halide with moments into a metal."], "caution": "Some of these results are doubtful; see the notes after them.", "structure": {"cell": {"a": 7.033, "b": 3.83, "c": 9.888, "beta": 94.62}, "sites": [["Gd", "4i", 0.144, 0, 0.1496], ["C", "4i", 0.4257, 0, 0.0373], ["Br", "4i", 0.1761, 0, 0.6598]], "relaxed_in": "r²SCAN+rVV10", "starting_structure": "a calculated one from the Materials Project"}, "values": {"magnetic_order": "antiferromagnetic", "kind_of_order_is_decided_in_this_method": true, "net_moment_μB_per_formula_unit": 0.0, "site_moments_μB": {"Gd": [6.9, -6.9], "C": [0.03, -0.03]}, "list_of_orders": [{"order": "the ground state's order (spins opposed in all of the Gd–Gd pairs at 3.45 Å, none at 3.82 Å, none at 3.94 Å, all at 3.99 Å, none at 7.25 Å and all at 7.39 Å)", "energy_meV_per_magnetic_atom": -11.2}, {"order": "spins opposed in all of the Gd–Gd pairs at 3.45 Å, none at 3.82 Å, none at 3.94 Å, all at 3.99 Å, all at 7.25 Å and none at 7.39 Å", "energy_meV_per_magnetic_atom": -11.1}, {"order": "spins opposed in none of the Gd–Gd pairs at 3.45 Å, none at 3.82 Å, all at 3.94 Å, all at 3.99 Å, all at 7.25 Å and none at 7.39 Å", "energy_meV_per_magnetic_atom": -7.3}, {"order": "spins opposed in none of the Gd–Gd pairs at 3.45 Å, none at 3.82 Å, all at 3.94 Å, all at 3.99 Å, none at 7.25 Å and all at 7.39 Å", "energy_meV_per_magnetic_atom": -7.3}, {"order": "parallel spins", "energy_meV_per_magnetic_atom": 0}]}, "ground_state": {"method": "r²SCAN+rVV10", "program": "dft", "energy_above_hull_meV_per_atom": 0}, "notes_on_the_results": {"notes": ["By their coarse meshes of k-points, the list's energies can be several meV off.", "Spins are opposed in all of the Gd–Gd pairs at 3.45 Å and in none at 3.83 Å. The spins form alternating (101) layers, 2.8 Å apart.", "This is the lowest state found from 12 collinear starts. The list's distances and energies, per Gd, are from rougher runs with fewer k-points, on the structure relaxed from parallel spins. With the two compared states relaxed and with the full k-points, this state lies 11.7 meV per Gd below parallel spins. The list leaves out further states, from −4.9 up.", "r²SCAN+rVV10 can choose the wrong magnetic order in a metal."]}}